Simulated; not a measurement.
{"formula": "Cu3Au2Al2", "space_group": "C2/m", "property": "Mössbauer parameters", "of": {"nucleus": "197Au"}, "method": {"name": "r²SCAN", "program": "dft", "known_error": "Those of linear gold(I) were 11 to 38% too small, and those of square-planar gold(III) up to 1.9 mm/s off, most of all where the measured one is near zero."}, "notes": ["Spin–orbit coupling is left out, which can move the gradients at and beside Au. In our tests it moved some heavy elements' by next to nothing, and Bi's in Bi₂Se₃ by over half.", "The line was fitted to shifts from −1.47 to +2.45 mm/s, so one outside that range may be further off."], "values": {"sites": {"Au": {"isomer_shift_mm_per_s": null, "quadrupole_splitting_mm_per_s": 1.32, "Vzz_1e21_V_per_m2": 11.4, "asymmetry": 0.73, "Vzz_axis": "along b"}}}, "structure": {"cell": {"a": 8.922, "b": 3.488, "c": 6.37, "beta": 95.68}, "sites": [["Cu", "2a", 0, 0, 0], ["Cu", "4i", 0.3001, 0, 0.8779], ["Au", "4i", 0.4112, 0, 0.2911], ["Al", "4i", 0.1345, 0, 0.3937]], "relaxed_in": "r²SCAN", "starting_structure": "a calculated one from the Alexandria database"}, "ground_state": {"method": "r²SCAN", "program": "dft", "energy_above_hull_meV_per_atom": 58, "magnetic_order": "none"}, "notes_on_the_results": {"notes": ["The parameters are for atoms at rest. Velocities are for the γ ray of 77.3 keV. The splitting has the sign of eQVzz, for the ground level's tabulated quadrupole moment Q of +547 mb (Stone, IAEA, INDC(NDS)-0833, 2021).", "At Au the isomer shift comes out as +2.95 mm/s.", "By Löwdin's projections in the DFT code, Au's d orbitals hold 9.61 electrons, and dxy + dx²−y² − (dxz + dyz)/2 − dz² is −0.01, with z along the axis of Vzz. These counts move charge from anions to cations, so they compare only between sites with like neighbours, and to about 0.03 electron. A positive imbalance makes Vzz more positive, but uneven p orbitals, which aren't counted, often outweigh it.", "The isomer shift is against a source in Pt, from the density at the nucleus by a straight line that is fitted to the measured shifts of 12 sites. It misses those by nearly a fifth of their range, so the shift isn't given as a value."]}, "run_times": {"this_property": ["r²SCAN single point with electric field gradients (7 atoms, 4,032 k-points): 59 s on 16 vCPUs (Intel Xeon).", "r²SCAN single point with electric field gradients on a coarser k-mesh as a check (7 atoms, 1,944 k-points): 1.8 min on 4 vCPUs (Intel Xeon).", "r²SCAN single point (7 atoms, 960 k-points): 14 s on 16 vCPUs (AMD EPYC).", "Together these used 27 vCPU-minutes."]}}